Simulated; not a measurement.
{"formula": "Y4BeI5", "space_group": "C2/m", "property": "electric field gradients and quadrupole couplings", "method": {"name": "r²SCAN+rVV10", "program": "dft", "known_error": "In our tests on 74 crystals, 83 quadrupole couplings of various elements lay typically 10% from the measured ones, and within 25% four times in five, though small ones can be far off."}, "notes": ["The gradients are for atoms at rest. Vzz is the tensor's principal value of largest size. A coupling is the size of eQVzz/h, for the isotope's tabulated quadrupole moment Q (Stone, IAEA, INDC(NDS)-0833, 2021). A site's number counts its element's sites in the structure's order.", "Spin–orbit coupling is left out, which can move the gradients at and beside I. In our tests it moved some heavy elements' by next to nothing, and Bi's in Bi₂Se₃ by over half."], "caution": "Some of these results are doubtful; see the notes after them.", "values": {"sites": {"Y1": {"Vzz_1e21_V_per_m2": -3.87, "asymmetry": 0.31}, "Y2": {"Vzz_1e21_V_per_m2": 6.29, "asymmetry": 0.38}, "Be": {"Vzz_1e21_V_per_m2": 0.33, "asymmetry": 0.28, "isotope": "9Be", "quadrupole_coupling_size_MHz": 0.424, "highest_NQR_line_MHz": 0.215}, "I1": {"Vzz_1e21_V_per_m2": -21.3, "asymmetry": 0.35, "Vzz_axis": "at 88° to its shortest bond (to Y)", "isotope": "127I", "quadrupole_coupling_size_MHz": 355, "highest_NQR_line_MHz": 104}, "I2": {"Vzz_1e21_V_per_m2": 9.21, "asymmetry": 0.63, "Vzz_axis": "along a (towards a neighbouring Y)", "isotope": "127I", "quadrupole_coupling_size_MHz": 153, "highest_NQR_line_MHz": 43.1}, "I3": {"Vzz_1e21_V_per_m2": 5.5, "asymmetry": 0.04, "Vzz_axis": "at 41° to its shortest bond (to Y)", "isotope": "127I", "quadrupole_coupling_size_MHz": 91.6, "highest_NQR_line_MHz": 27.5}}}, "structure": {"cell": {"a": 18.868, "b": 4.05, "c": 8.711, "beta": 103.02}, "sites": [["Y", "4i", 0.1438, 0, 0.0752], ["Y", "4i", 0.5, 0, 0.2111], ["Be", "2a", 0, 0, 0], ["I", "2c", 0, 0, 0.5], ["I", "4i", 0.3255, 0, 0.1759], ["I", "4i", 0.3312, 0, 0.6512]], "relaxed_in": "r²SCAN+rVV10", "starting_structure": "a calculated one from the Alexandria database"}, "ground_state": {"method": "r²SCAN+rVV10", "program": "dft", "energy_above_hull_meV_per_atom": 0, "magnetic_order": "none"}, "notes_on_the_results": {"notes": ["By Löwdin's projections, I1's p orbital along the axis of Vzz holds 1.88 electrons, and the two across it 1.72 each on average; I2's p orbital along the axis of Vzz holds 1.72 electrons, and the two across it 1.78 each on average; I3's p orbital along the axis of Vzz holds 1.74 electrons, and the two across it 1.76 each on average. These counts move charge from anions to cations, so they compare only between sites with like neighbours, and to about 0.03 electron. In our tests an imbalance of under 0.2 electron followed the gradient poorly.", "At Y1, Y2 and Be, a coarser mesh of k-points may change the gradient by up to a quarter, or by 0.04 × 10²¹ V/m² where it is small."]}, "run_times": {"this_property": ["r²SCAN+rVV10 single point with electric field gradients, 2 runs (10 atoms): 31 s (648 k-points) and 76 s (1,280 k-points) on 16 vCPUs (Intel Xeon).", "r²SCAN+rVV10 single point (10 atoms, 288 k-points): 30 s on 16 vCPUs (Intel Xeon).", "Together these used 37 vCPU-minutes."]}}